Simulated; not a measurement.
{"formula": "CaIrO3", "space_group": "Cmcm", "property": "the elastic constants, and the bulk, shear and Young's moduli", "method": {"name": "small strains, starting from the crystal as relaxed in LDA", "program": "our DFT code", "run_in": "LDA", "as_run": ["Our DFT code strained the relaxed crystal, in LDA."], "in_general": "The cell is strained slightly along each independent direction, its atoms are relaxed, and the elastic constants are read from the stresses, in the ground state's own method and magnetic order. The moduli are Hill's means for a dense polycrystal at 0 K. They say how a perfect crystal gives at first, and nothing of when it yields or breaks. Our DFT code, VASP or ABINIT gives the forces and stresses, and our own scripts fit the constants to them. Outside our DFT code they also relax the atoms, and they correct VASP's stress for its cutoff."}, "notes": ["Our DFT code strained the relaxed crystal, in LDA."], "caution": "Some of these results are doubtful; see the notes after them.", "structure": {"cell": {"a": 3.145, "b": 9.542, "c": 7.182}, "sites": [["Ca", "4c", 0, 0.2474, 0.25], ["Ir", "4a", 0, 0, 0], ["O", "4c", 0, 0.9234, 0.25], ["O", "8f", 0, 0.3727, 0.5491]], "relaxed_in": "LDA", "starting_structure": "a measured one from the Crystallography Open Database"}, "values": {"bulk_modulus_in_GPa": 192, "shear_modulus_in_GPa": 77, "Young's_modulus_in_GPa": 203}, "notes_on_the_results": {"notes": ["Elastic constants in GPa (atoms relaxed under strains of about 2%, x along a and y in the plane of a and b): C₁₁ = 412, C₁₂ = 114, C₁₃ = 91.7, C₂₂ = 247, C₂₃ = 150, C₃₃ = 388, C₄₄ = 70.6, C₅₅ = 48.4, C₆₆ = 64.4.", "A polycrystal, by Hill's mean: bulk modulus 192 GPa, shear modulus 76.8 GPa, Young's modulus 203 GPa, Poisson's ratio 0.32.", "A strain moves atoms by up to 0.08 Å, so a constant may depend on the strain's size."]}, "run_times": {"this_calculation": ["Our DFT code, LDA relaxation in a fixed cell for the elastic constants, 7 runs (10 atoms, 4,410 k-points): from 63 s (5 steps) to 4.5 min (8 steps) on 16 vCPUs, summing to 18 min.", "Our DFT code, LDA single point for the elastic constants (10 atoms, 4,410 k-points): 13 s on 16 vCPUs (AMD EPYC).", "Together these used 4.9 vCPU-hours."]}}